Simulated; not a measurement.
{"series": "Al(N(CH3)2)2* + RuF5* → Al(N(CH3)2)2F* + RuF4*, on the clean faces of conductors", "what_changes": "the face", "about": "These values are gathered from the members' own records, and the series may have further members that aren't given here. A pair of members is compared in the methods that have both. The methods disagree on it if two put it in opposite orders, each by more than any stated margin, and it's otherwise too close to tell if one is within that margin. Signs are counted likewise. A percentage is null where the mean size is within the margin. Agreement between methods doesn't show that they're right.", "quantities": [{"quantity": "the reaction's energy, in eV", "methods_and_checks": ["Plane-wave PAW DFT. rev-vdW-DF2 made the structures and vibrations, from starts that learned potentials proposed, and r²SCAN+rVV10, optB88-vdW and RPBE are single points on those structures. optB88-vdW is close kin to rev-vdW-DF2, so their agreement shows little, and RPBE has no dispersion, so it binds large fragments too weakly. A star marks what is adsorbed. Each fragment is alone in its cell on a clean face, where a film that grows is crowded and rough. Energies are electronic, with no zero-point energy unless they say so. Against 9 binding energies of H, O and small molecules on Ru, Rh and Ir, derived from measurements, the mean absolute error was 0.33 eV (29% of the mean size) in rev-vdW-DF2, 0.49 (43%) in r²SCAN+rVV10, 0.33 (29%) in optB88-vdW and 0.29 (25%) in RPBE. In rev-vdW-DF2, all of them were too strong. RPBE's error is mostly that of NH₃ and two alkanes, which it binds too weakly or not at all. In rev-vdW-DF2, 7 differences between them of over 0.2 eV (0.61 on average) were 25% off, and 100% had the right sign. So rev-vdW-DF2 missed our pass mark (0.2 eV and 25%, with differences under 50% off and 85% right in sign). Trends between faces are barely tested. No measured case had a halogen, a precursor or a large ligand, or was on Mo or a compound. In all 26 whole reactions that were checked against tabulated enthalpies (of metal halides, carbonyls and RuO₄), all four methods put the way from the gaseous precursor to the film too far uphill, by a mean 1.6 to 1.9 eV a molecule (47% to 57% of the mean size). Their spread doesn't show this error, and how it's shared among the steps is unknown."], "members": [{"member": "RuAl(100)", "rev-vdW-DF2": -2.72, "r²SCAN+rVV10": -2.99, "optB88-vdW": -2.77, "RPBE": -2.53}, {"member": "RuAl(110)", "note": "RuF4* has a moment, but r²SCAN+rVV10 would make the whole slab a magnet. So that method ran without spin, and its energy includes rev-vdW-DF2's change with spin, of -0.00 eV.", "rev-vdW-DF2": -2.09, "r²SCAN+rVV10": -2.17, "optB88-vdW": -2.19, "RPBE": -2.14}], "agreement": {"margin": 0.05, "all methods but RPBE": {"on_each_member's_sign": {"agree": 2, "disagree": 0}, "on_each_pair's_order": {"agree": 1, "disagree": 0}}, "all methods": {"on_each_member's_sign": {"agree": 2, "disagree": 0}, "on_each_pair's_order": {"agree": 1, "disagree": 0}}, "r²SCAN+rVV10 against rev-vdW-DF2": {"on_each_member's_sign": {"agree": 2, "disagree": 0}, "on_each_pair's_order": {"agree": 1, "disagree": 0}, "mean_difference": -0.175, "mean_absolute_difference_as_percent_of_the_mean_size": 7.3, "mean_absolute_difference_in_changes_between_members_as_percent_of_their_mean_size": 30.2}, "optB88-vdW against rev-vdW-DF2": {"on_each_member's_sign": {"agree": 2, "disagree": 0}, "on_each_pair's_order": {"agree": 1, "disagree": 0}, "mean_difference": -0.075, "mean_absolute_difference_as_percent_of_the_mean_size": 3.1, "mean_absolute_difference_in_changes_between_members_as_percent_of_their_mean_size": 7.9}, "RPBE against rev-vdW-DF2": {"on_each_member's_sign": {"agree": 2, "disagree": 0}, "on_each_pair's_order": {"agree": 1, "disagree": 0}, "mean_difference": 0.07, "mean_absolute_difference_as_percent_of_the_mean_size": 5.0, "mean_absolute_difference_in_changes_between_members_as_percent_of_their_mean_size": 38.1}}}]}